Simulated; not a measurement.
{"title": "Selective deposition: CoCp₂ [bis(cyclopentadienyl)cobalt] on a layer of the inhibitor Hacac [acetylacetone (enol)] on bare Cu(111)", "layer": {"each_molecule_binds_by": "Hacac → C₅H₇O₂* + ½ H₂", "molecules_in_the_full_cell": 4, "molecules_per_nm2": 2.7, "note": "The layer is taken as given here, whether or not it would form and last at a process's temperature."}, "notation": "A star marks what is bound to the surface, and an inhibitor's group is written as its formula in square brackets.", "series": [{"series": "Selective deposition: CoCp₂ [bis(cyclopentadienyl)cobalt] on a layer of Hacac [acetylacetone (enol)] on each surface", "what_changes": "the surface"}, {"series": "Selective deposition: each precursor on a layer of Hacac [acetylacetone (enol)] on bare Cu(111)", "what_changes": "the precursor"}, {"series": "Selective deposition: CoCp₂ [bis(cyclopentadienyl)cobalt] on a layer of each inhibitor on bare Cu(111)", "what_changes": "the inhibitor"}], "method": {"slab": "The slab was cut from the bulk crystal, with 4 atomic layers. The lowest 2 are held at the bulk's places. Its pattern was then repeated in a wider cell. Learned potentials proposed the layer's packing. For this record DFT relaxed all but the 54 held atoms of the slab's 164 (Cu₁₀₈C₂₀H₂₈O₈), in a periodic cell of 13.08 by 13.08 Å at 120° (1.48 nm²) that is 27.5 Å high. Those atoms and that height are the full layer's.", "dft": "Plane-wave PAW DFT, with a cutoff of 540 eV (around which the plane waves fade out), a 2×2 mesh of k-points shifted from Γ by 0.5 and 0.5 of a step, Gaussian smearing of 0.2 eV and a dipole correction. Each gas is one molecule in a box, at the same cutoff. Structures were converged on r²SCAN+rVV10's own forces, to 0.05 eV/Å, or at worst 0.1, unless a doubt says otherwise, by our optimiser, in which a learned potential only chooses the next point. Each energy is then a single point with a search for lower electronic states, magnetic ones included. The values in optB88-vdW and rev-vdW-DF2 are such single points on r²SCAN+rVV10's structures, and not those methods' own minima or saddles.", "search": "The structures were proposed by the potential PET-MAD (PET-MAD-S 1.6, learned from r²SCAN without spin), with D3(BJ) added. For binding, the whole precursor was dropped on the layer from up to 32 starts, and the lowest were briefly annealed with the layer. A reaction's own start counts as bound too, unless the potential's way in to it has a hump that would hinder it. A lower start behind such a hump is noted, or listed as a reaction if it binds by over 1.8 eV. Each search's energies count from the lowest, in DFT, of a few forms of the layer alone, among them any lower one that it had itself made. These reactions were searched, unless a note says otherwise: the sort that is fastest on the clean face and up to two others, at the roomiest places that the layer leaves, and the likeliest of a few sorts of attack on the inhibitor. For each, the precursor was lowered into the layer from up to 32 starts, held with its bonds half made, and annealed. The lowest structures were climbed to saddles, or scanned along those bonds. Where the top was low, the precursor was also drawn back out by stages, to look for a higher point on its way in. DFT then converged the best path's top and its products, but didn't follow the path between them. A saddle has a negative curvature in DFT along the reacting bonds, and may have soft unstable motions besides. Where none was reached, the top is a structure that springs held, without the springs' energy, which can lie above or below the true saddle. Where the way in has a top too, the values are for the one whose free energy at 500 K is estimated to be higher, and each rate takes whichever is higher by its own method and temperature. A second learned potential also annealed some of the best structures, and its structure is used where DFT found that clearly lower. A lower pose or path, or another reaction altogether, may exist.", "warnings": "The optimiser's points go through the program's interface for dynamics, which can warn of a trajectory's energy whenever the search jumps to an unrelated structure. A real change of electronic state at a given structure shows against its single point, and is then listed as a doubt.", "states": "All of these are r²SCAN+rVV10's, unless a key names another method. An atom's number is its place in the cell, and a bonded neighbour is any atom within about 1.3 times the sum of the covalent radii, which at a saddle can be a mere contact. Energies count from the surface before the step, with any arriving gas far away. Atoms' moments are Hirshfeld's. The dipole is the whole cell's, and is positive where its positive end is on top. The room above a site is the mean distance to the inhibitors' nearest heavy atom from points 1.5, 3 and 4.5 Å above it, each counted up to 6 Å. Positions are those of the precursor and the atoms that hold it, with the vacuum along +z.", "rates": "Rates are by transition-state theory, from each named method's energies on r²SCAN+rVV10's structures, with a value for each temperature. The spread is the range of the methods' logarithms. rev-vdW-DF2 and optB88-vdW are close kin, so their agreement shows little. Gases are ideal, with their translation, rigid rotation, symmetry number and spin. Estimated vibrations come from a rule of ours, which turns a gas's rigid motions into soft vibrations and is fitted to calculated ones, so their prefactors are only typical ones. On 919 calculated states, most of them outside that fit, it misses the free energy's thermal part by 12% on average (about 13-fold in a rate at 280 °C), and by far more with bulky ligands, so it's shifted to match a like calculated state where there is one. For a bulky precursor that is bonded or reacting on an insulator's layer, that shift instead comes from fits of ours to how tightly its structure is held, made on about 4,000 calculated states. With each face left out in turn, they miss those states' thermal part by 5% on average (about threefold in a rate at 250 °C). They're less sure in the most crowded states, and at a top that is no saddle. On a conductor's layer the same fits are used, and are less sure, since they were made on insulators. They're corrected there by half of their mean miss on the clean face, for that precursor or else for others. Every site is taken to cover 0.2 nm², to match the calculated one, to ignore its neighbours and to trap each molecule that strikes it while it's empty. Desorption follows from that by detailed balance. “At once” marks a constant over kT/h, about 10¹³ s⁻¹, where this theory fails and no spread is given. A reaction's rate is how fast an unreacted site is converted for good, if that were its only reaction. A product can fall back until its by-product leaves, or until a further step uses it up, which is assumed to take a second. Only the time that a site spends unreacted is counted, so a rate can exceed that step's. An H atom that splits off an arriving molecule on a metal is assumed not to return. The rate includes the wait for a molecule, so it can't exceed the collisions, and methods that all reach that limit may still differ on the barrier. Tunnelling, other conformers and a weakly bound molecule's free gliding are left out, so the spread isn't the whole error. These are single steps on an ideal face, and not rates of growth."}, "known_errors": ["This method's transition states missed our check against measurements: r²SCAN+rVV10 put 18 of 19, mostly of small molecules on silicon and metals, lower against the gas than experiments do, and was off by 0.38 eV on average (76% of their mean size, or 3.7 decades in a rate at 250 °C), and rev-vdW-DF2 by 0.30 eV (59%). A second check judged r²SCAN+rVV10's mean errors by pass marks that we fixed beforehand. Its measurements are mostly of small molecules, and its desorptions mostly of weakly bound ones, near 200 K. The 55 free-energy barriers to desorption from metals were 22% off, mostly too high, which passes, but is no better than guessing one value for all (rev-vdW-DF2 was 30% off, mostly too low, and misses). Without Au and Ag r²SCAN+rVV10's error is 32%, which would miss. The 31 on bare oxides and graphite were 18% off, which passes (rev-vdW-DF2 was 29% off, and misses). The 20 prefactors of desorption were 1.5 decades off, mostly too high, which only just passes, but is no better than guessing one value for all. The 16 free-energy barriers to a first reaction on metals were 26% off, mostly too low, which misses (rev-vdW-DF2 was 26% off, mostly too low, and misses). The 14 free-energy barriers to a layer's decomposition on metals were 51% off, mostly too high, which misses, and is no better than guessing one value for all (rev-vdW-DF2 was 50% off, and misses). The worst was four times too high, in a perfect layer that left its fragments no free site, and 3 more layers gave no value. The 10 chances that a precursor reacts at a collision were 4.2 decades off, too high in 8, which misses, and is no better than guessing one value for all (rev-vdW-DF2 was 4.0 decades off, too high in 8, and misses). About half of those references are our estimates from the dose that saturates a face, whereas the calculation is for its best site. The 12 chances that H₂ or CH₄ reacts at a collision with a metal were 1.6 decades off, too high in 12, which passes (rev-vdW-DF2 was 1.0 decades off, too high in 10, and passes). The 43 full layers' densities were 27% off, which misses. On metals the outcome was right for 42 of 43 molecules that react on heating, and 18 of 27 that leave whole, which misses. Another 5 of its slowest cases hadn't ended. No rate was checked for a precursor of Mo, Ru or Hf, on a native oxide, or for any precursor on a layer.", "The layer is one packing in a small periodic cell, on an ideal slab, and a missing molecule repeats in every cell. A real layer has a range of gaps, and boundaries and dirt, and can spread aside to make room. A co-reactant can also change it, as by hydrolysing a silane's remaining ligands. So these numbers don't say whether a real film grows. No barrier in a layer has been checked against a measurement.", "Forty cases on layers were searched again, from another seed and with twice the effort. In r²SCAN+rVV10, 76 bound states moved by 0.06 eV on average (5% of the binding), and three were lower by 0.2 to 0.9 eV. 126 reactions' tops moved by 0.15 eV (13% of their mean distance from the gas's level): 12 were lower by 0.2 to 1.3 eV, and 14 higher by 0.2 to 1.0. So the fastest rate at 250 °C moved over a hundredfold on 17 of 75 faces. Both searches share their potentials and their rules for sites, and can miss the same path.", "Outside the rates, energies are electronic ones, extrapolated to no smearing, with no zero-point, thermal or entropy terms and no spin–orbit coupling. They hold for this slab and coverage, and the slab's size wasn't varied for this case.", "These are calculated steps on ideal slabs, and no forecast of whether or where a film grows, even where the methods agree. A rule that we built on such steps called 22 of 50 published cases of selective deposition rightly (44%), where always saying “no selectivity” gets 25."], "on_the_full_layer": {"the_layer_alone": {"room_above_the_roomiest_site_Å": 2.5, "work_function_eV": 3.07, "dipole_e_Å": 1.56}, "binding": {"doubts": ["Some of these results are doubtful; see the notes after them."], "value": {"quantity": "adsorption energy of the whole precursor, which is negative where it binds", "eV": {"r²SCAN+rVV10": -0.72, "optB88-vdW": -0.91, "rev-vdW-DF2": -0.66}, "agreement": "The slab's 3 methods with dispersion agree on the sign, and span 0.25 eV, or 35% of r²SCAN+rVV10's value."}, "held_by": "no bond or hydrogen bond, going by distances", "shortest_distances_Å": {"its C to the face's Cu": 2.44}, "height_of_its_Co_above_the_undisturbed_layer's_highest_heavy_atom_Å": 0.6, "bader_charge_of_the_bound_molecule_e": 0.1, "notes_on_the_results": {"doubts": ["The search moved inhibitors by up to 2.5 Å across the face, and the energies include that. No barrier to those moves was calculated, so the layer may block more than this shows."]}}, "reactions": [{"sort": "scission of one of its C–H bonds", "equation": "CoCp₂ → C₁₀H₉Co* + H*, by C–H scission", "outcome": "DFT converged a saddle, which in the learned potential leads from the whole precursor to the products.", "doubts": ["Some of these results are doubtful; see the notes after them."], "values": [{"quantity": "energy of the saddle, from the layer and the gas apart", "eV": {"r²SCAN+rVV10": 0.9, "optB88-vdW": 0.92, "rev-vdW-DF2": 1.03}, "agreement": "The slab's 3 methods with dispersion agree on the sign, and span 0.13 eV, or 14% of r²SCAN+rVV10's value."}, {"quantity": "barrier, from the bound precursor to the saddle", "eV": {"r²SCAN+rVV10": 1.62, "optB88-vdW": 1.83, "rev-vdW-DF2": 1.69}, "agreement": "The slab's 3 methods with dispersion span 0.21 eV, or 13% of r²SCAN+rVV10's value."}, {"quantity": "that top less the same reaction's on the clean face, each from its own reactants apart, in its own cell and at its own best site, which needn't be the same one", "eV": {"r²SCAN+rVV10": 1.02, "optB88-vdW": 0.91, "rev-vdW-DF2": 1.03}, "agreement": "The slab's 3 methods with dispersion agree on the sign, and span 0.12 eV, or 12% of r²SCAN+rVV10's value."}, {"quantity": "reaction energy with all the products on the surface, from the layer and the gas apart", "eV": {"r²SCAN+rVV10": -0.15, "optB88-vdW": -0.1, "rev-vdW-DF2": 0.04}, "agreement": "The slab's 3 methods with dispersion disagree on the sign, and span 0.19 eV, or 127% of r²SCAN+rVV10's value."}], "states": [{"state": "the reaction's top", "energy_eV": 0.9, "lengths_Å": {"C166–H171": 1.63, "H171–Cu97": 1.57, "C166–Cu92": 2.4}, "height_of_its_Co_above_the_undisturbed_layer's_highest_heavy_atom_Å": 0.4, "bonded_neighbours_Å": {"Cu92": "C170 2.23, 9 Cu at 2.44 to 2.60", "Cu97": "H171 1.57, C166 2.07, 9 Cu at 2.49 to 2.62", "C166": "C170 1.45, C167 1.46, Cu97 2.07, Co165 2.24", "H171": "Cu97 1.57"}, "bader_charges_e": {"Cu92": 0.1, "Cu97": 0.14, "C166": -0.31, "H171": -0.04}, "moments_muB": {"cell": 0.71, "Cu92": 0.0, "Cu97": 0.0, "C166": 0.04, "H171": 0.0}, "work_function_eV": 2.96, "dipole_e_Å": 1.65}, {"state": "the products on the surface", "energy_eV": -0.15, "lengths_Å": {"C166–H171": 2.81, "H171–Cu97": 1.73, "C166–Cu92": 2.52}, "height_of_its_Co_above_the_undisturbed_layer's_highest_heavy_atom_Å": 0.3, "bonded_neighbours_Å": {"Cu92": "C170 2.24, 9 Cu at 2.44 to 2.63", "Cu97": "H171 1.73, C166 2.01, 8 Cu at 2.49 to 2.81", "C166": "C167 1.46, C170 1.46, Cu97 2.01, Cu93 2.29, Co165 2.20", "H171": "Cu101 1.69, Cu96 1.69, Cu97 1.73"}, "bader_charges_e": {"Cu92": 0.1, "Cu97": 0.27, "C166": -0.33, "H171": -0.31}, "moments_muB": {"cell": 0.35, "Cu92": 0.0, "Cu97": 0.0, "C166": 0.01, "H171": 0.0}, "work_function_eV": 2.86, "dipole_e_Å": 1.72}], "notes_on_the_results": {"doubts": ["The search moved inhibitors by up to 2.6 Å across the face, and the energies include that. No barrier to those moves was calculated, so the layer may block more than this shows."]}}, {"sort": "scission of its Co–C₅H₅ bond", "equation": "CoCp₂ → Co(C₅H₅)* + C₅H₅*"}, {"sort": "an attack at the O that anchors the inhibitor, with a ligand going to the face's Cu", "equation": "[C₅H₇O₂]* + CoCp₂ → C₅H₅* + [C₅H₇O₂]Co(C₅H₅)*", "outcome": "Its products didn't keep their bonds as DFT relaxed them."}], "not_searched": ["The clean face's reaction CoCp₂ → CoC₅H₅* + C₅H₅* wasn't searched here."], "rates": {"celsius": [150, 250, 350], "gas_pressure_Pa": 10, "log10_collisions_with_a_site_per_second": [4.3, 4.2, 4.2], "the_whole_molecule": {"vibrations": "estimated", "entropy_of_adsorption_J_per_mol_K_at_250_C_and_1_bar": -162, "desorption": {"log10_prefactor_per_second_at_250_C": 16.5, "arrhenius_activation_energy_eV_at_250_C": {"r²SCAN+rVV10": 0.61, "rev-vdW-DF2": 0.55, "optB88-vdW": 0.79}, "log10_rate_constant_per_second": {"r²SCAN+rVV10": [9.2, 10.6, 11.5], "rev-vdW-DF2": [9.9, 11.2, 12.0], "optB88-vdW": [7.0, 8.8, 10.0], "spread": [2.9, 2.4, 2.0]}}, "log10_share_of_sites_taken_if_it_did_not_react": {"r²SCAN+rVV10": [-4.9, -6.4, -7.3], "rev-vdW-DF2": [-5.7, -7.0, -7.8], "optB88-vdW": [-2.7, -4.6, -5.9], "spread": [3.0, 2.4, 1.9]}}, "reactions": [{"equation": "CoCp₂ → C₁₀H₉Co* + H*, by C–H scission", "note": "By r²SCAN+rVV10 at 150 °C its H could return within a second, so its rate holds only if that H is carried off.", "vibrations": "estimated", "over_its_transition_state_from_the_bound_molecule": {"log10_prefactor_per_second_at_250_C": 9.9, "arrhenius_activation_energy_eV_at_250_C": {"r²SCAN+rVV10": 1.48, "rev-vdW-DF2": 1.55, "optB88-vdW": 1.69}, "log10_rate_constant_per_second": {"r²SCAN+rVV10": [-7.7, -4.3, -2.0], "rev-vdW-DF2": [-8.5, -5.0, -2.6], "optB88-vdW": [-10.2, -6.3, -3.7], "spread": [2.5, 2.0, 1.7]}}, "log10_reverse_rate_constant_per_second": {"r²SCAN+rVV10": [0.7, 3.0, 4.6], "rev-vdW-DF2": [1.5, 3.6, 5.1], "optB88-vdW": [1.0, 3.3, 4.8], "spread": [0.8, 0.6, 0.5]}, "log10_chance_that_a_colliding_molecule_reacts_before_it_leaves": {"r²SCAN+rVV10": [-16.9, -14.9, -13.6], "rev-vdW-DF2": [-18.4, -16.2, -14.6], "optB88-vdW": [-17.2, -15.2, -13.7], "spread": [1.5, 1.3, 1.0]}, "log10_rate_per_site_per_second_if_it_were_the_only_reaction": {"r²SCAN+rVV10": [-12.6, -10.7, -9.4], "rev-vdW-DF2": [-14.1, -11.9, -10.4], "optB88-vdW": [-12.9, -10.9, -9.6], "spread": [1.5, 1.2, 1.0]}}, {"equation": "CoCp₂ → Co(C₅H₅)* + C₅H₅*"}]}}, "on_the_layer_with_one_molecule_missing": {"the_layer_alone": {"room_above_the_roomiest_site_Å": 4.1, "work_function_eV": 3.22, "dipole_e_Å": 1.43}, "binding": {"value": {"quantity": "adsorption energy of the whole precursor, which is negative where it binds", "eV": {"r²SCAN+rVV10": -1.06, "optB88-vdW": -1.25, "rev-vdW-DF2": -1.04}, "agreement": "The slab's 3 methods with dispersion agree on the sign, and span 0.21 eV, or 20% of r²SCAN+rVV10's value."}, "held_by": "no bond or hydrogen bond, going by distances", "shortest_distances_Å": {"its C to the face's Cu": 2.64}, "height_of_its_Co_above_the_undisturbed_layer's_highest_heavy_atom_Å": 0.9, "bader_charge_of_the_bound_molecule_e": 0.2}, "reactions": [{"sort": "scission of one of its C–H bonds", "equation": "CoCp₂ → C₁₀H₉Co* + H*, by C–H scission", "outcome": "DFT converged a saddle, which in the learned potential leads from the whole precursor to the products.", "doubts": ["Some of these results are doubtful; see the notes after them."], "values": [{"quantity": "energy of the saddle, from the layer and the gas apart", "eV": {"r²SCAN+rVV10": 0.12, "optB88-vdW": 0.08, "rev-vdW-DF2": 0.22}, "agreement": "The slab's 3 methods with dispersion agree on the sign, and span 0.14 eV, or 117% of r²SCAN+rVV10's value."}, {"quantity": "barrier, from the bound precursor to the saddle", "eV": {"r²SCAN+rVV10": 1.18, "optB88-vdW": 1.33, "rev-vdW-DF2": 1.26}, "agreement": "The slab's 3 methods with dispersion span 0.15 eV, or 13% of r²SCAN+rVV10's value."}, {"quantity": "that top less the same reaction's on the clean face, each from its own reactants apart, in its own cell and at its own best site, which needn't be the same one", "eV": {"r²SCAN+rVV10": 0.25, "optB88-vdW": 0.07, "rev-vdW-DF2": 0.22}, "agreement": "The slab's 3 methods with dispersion agree on the sign, and span 0.18 eV, or 72% of r²SCAN+rVV10's value."}, {"quantity": "reaction energy with all the products on the surface, from the layer and the gas apart", "eV": {"r²SCAN+rVV10": -0.78, "optB88-vdW": -0.78, "rev-vdW-DF2": -0.62}, "agreement": "The slab's 3 methods with dispersion agree on the sign, and span 0.16 eV, or 21% of r²SCAN+rVV10's value."}], "states": [{"state": "the reaction's top", "energy_eV": 0.12, "lengths_Å": {"C153–H158": 1.64, "H158–Cu85": 1.67, "C153–Cu85": 1.99}, "height_of_its_Co_above_the_undisturbed_layer's_highest_heavy_atom_Å": 0.3, "bonded_neighbours_Å": {"Cu85": "H158 1.67, C153 1.99, 9 Cu at 2.47 to 2.66", "C153": "C154 1.44, C152 1.44, Cu85 1.99, Co151 2.22", "H158": "Cu85 1.67, Cu105 1.84"}, "bader_charges_e": {"Cu85": 0.18, "C153": -0.22, "H158": -0.08}, "moments_muB": {"cell": 0.48, "Cu85": 0.01, "C153": 0.03, "H158": 0.0}, "work_function_eV": 2.68, "dipole_e_Å": 1.88}, {"state": "the products on the surface", "energy_eV": -0.78, "lengths_Å": {"C153–H158": 2.88, "H158–Cu85": 1.78, "C153–Cu85": 2.03}, "height_of_its_Co_above_the_undisturbed_layer's_highest_heavy_atom_Å": 0.2, "bonded_neighbours_Å": {"Cu85": "H158 1.78, C153 2.03, 9 Cu at 2.44 to 2.76", "C153": "C154 1.45, C152 1.45, Cu85 2.03, Cu88 2.22, Co151 2.15", "H158": "Cu104 1.69, Cu84 1.69, Cu85 1.78"}, "bader_charges_e": {"Cu85": 0.25, "C153": -0.31, "H158": -0.31}, "work_function_eV": 2.65, "dipole_e_Å": 1.9}], "positions_Å": {"the reaction's top": "Cu85 2.91 5.01 12.33; Cu105 2.90 7.56 12.13; Co151 2.39 6.46 16.03; C152 3.97 5.52 15.16; C153 2.87 5.13 14.32; C154 1.87 4.64 15.23; C155 2.43 4.51 16.54; C156 3.74 5.05 16.50; H157 4.86 6.02 14.81; H158 2.30 6.25 13.27; H159 0.88 4.33 14.94; H160 1.93 4.11 17.41; H161 4.43 5.15 17.33; C162 1.02 7.96 15.60; C163 0.84 7.45 16.93; C164 2.03 7.69 17.67; C165 2.98 8.26 16.78; C166 2.34 8.46 15.51; H167 0.30 7.93 14.79; H168 -0.06 6.98 17.30; H169 2.21 7.39 18.69; H170 4.00 8.51 17.01; H171 2.80 8.86 14.62"}, "notes_on_the_results": {"doubts": ["The search moved inhibitors by up to 2.3 Å across the face, and the energies include that. No barrier to those moves was calculated, so the layer may block more than this shows."]}}, {"sort": "scission of its Co–C₅H₅ bond", "equation": "CoCp₂ → Co(C₅H₅)* + C₅H₅*", "outcome": "DFT converged a saddle.", "doubts": ["Some of these results are doubtful; see the notes after them."], "values": [{"quantity": "energy of the saddle, from the layer and the gas apart", "eV": {"r²SCAN+rVV10": 0.52, "optB88-vdW": 0.63, "rev-vdW-DF2": 0.88}, "agreement": "The slab's 3 methods with dispersion agree on the sign, and span 0.36 eV, or 69% of r²SCAN+rVV10's value."}, {"quantity": "barrier, from the bound precursor to the saddle", "eV": {"r²SCAN+rVV10": 1.58, "optB88-vdW": 1.87, "rev-vdW-DF2": 1.93}, "agreement": "The slab's 3 methods with dispersion span 0.35 eV, or 22% of r²SCAN+rVV10's value."}, {"quantity": "that top less the same reaction's on the clean face, each from its own reactants apart, in its own cell and at its own best site, which needn't be the same one", "eV": {"r²SCAN+rVV10": 0.37, "optB88-vdW": 0.01, "rev-vdW-DF2": 0.14}, "agreement": "The slab's 3 methods with dispersion agree on the sign, and span 0.36 eV, or 97% of r²SCAN+rVV10's value."}, {"quantity": "reaction energy with all the products on the surface, from the layer and the gas apart", "eV": {"r²SCAN+rVV10": -1.34, "optB88-vdW": -0.98, "rev-vdW-DF2": -0.74}, "agreement": "The slab's 3 methods with dispersion agree on the sign, and span 0.60 eV, or 45% of r²SCAN+rVV10's value."}], "states": [{"state": "the reaction's top", "energy_eV": 0.52, "lengths_Å": {"Co151–C152": 2.37, "Co151–C153": 2.58, "Co151–C154": 2.29, "Co151–C155": 2.07, "Co151–C156": 2.11, "Co151–Cu101": 3.05, "C153–Cu101": 2.14}, "height_of_its_Co_above_the_undisturbed_layer's_highest_heavy_atom_Å": -0.4, "bonded_neighbours_Å": {"Cu101": "C153 2.14, 9 Cu at 2.46 to 2.77", "Co151": "8 C at 2.07 to 2.29", "C152": "H157 1.08, C156 1.39, C153 1.47", "C153": "H158 1.14, C152 1.47, C154 1.48, Cu101 2.14, Cu96 2.33", "C154": "H159 1.08, C155 1.40, C153 1.48, Co151 2.29", "C155": "H160 1.08, C154 1.40, C156 1.44, Co151 2.07", "C156": "H161 1.08, C152 1.39, C155 1.44, Co151 2.11"}, "bader_charges_e": {"Cu101": 0.1, "Co151": 0.76, "C152": -0.11, "C153": -0.24, "C154": -0.13, "C155": -0.13, "C156": -0.13}, "moments_muB": {"cell": 1.83, "Cu101": 0.01, "Co151": 1.61, "C152": 0.04, "C153": 0.04, "C154": 0.02, "C155": -0.02, "C156": -0.02}, "work_function_eV": 3.12, "dipole_e_Å": 1.52}, {"state": "the products on the surface", "energy_eV": -1.34, "lengths_Å": {"Co151–C152": 5.17, "Co151–C153": 6.28, "Co151–C154": 6.03, "Co151–C155": 4.66, "Co151–C156": 3.97, "Co151–Cu101": 4.2, "C153–Cu101": 3.32}, "height_of_its_Co_above_the_undisturbed_layer's_highest_heavy_atom_Å": -1.7, "bonded_neighbours_Å": {"Cu101": "C156 2.15, 9 Cu at 2.48 to 2.62", "Co151": "C162 2.13, C163 2.14, C166 2.15, C164 2.15, C165 2.16, Cu85 2.38, Cu107 2.39, Cu105 2.39", "C152": "H157 1.08, C153 1.42, C156 1.42", "C153": "H158 1.08, C152 1.42, C154 1.44, Cu96 2.21", "C154": "H159 1.08, C155 1.42, C153 1.44, Cu97 2.22", "C155": "H160 1.08, C154 1.42, C156 1.42", "C156": "H161 1.08, C152 1.42, C155 1.42, Cu101 2.15"}, "bader_charges_e": {"Cu101": 0.13, "Co151": 0.46, "C152": -0.12, "C153": -0.14, "C154": -0.14, "C155": -0.12, "C156": -0.15}, "moments_muB": {"cell": 1.73, "Cu101": 0.0, "Co151": 1.62, "C152": 0.0, "C153": 0.0, "C154": 0.0, "C155": 0.0, "C156": 0.0}, "work_function_eV": 3.36, "dipole_e_Å": 1.32}], "notes_on_the_results": {"doubts": ["Its saddle wasn't followed down to the reactants and the products.", "The search moved inhibitors by up to 2.8 Å across the face, and the energies include that. No barrier to those moves was calculated, so the layer may block more than this shows."]}}, {"sort": "an attack at the O that anchors the inhibitor, with a ligand going to the face's Cu", "equation": "[C₅H₇O₂]* + CoCp₂ → C₅H₅* + [C₅H₇O₂]Co(C₅H₅)*", "outcome": "Its products didn't keep their bonds as DFT relaxed them."}], "not_searched": ["The clean face's reaction CoCp₂ → CoC₅H₅* + C₅H₅* wasn't searched here."], "rates": {"celsius": [150, 250, 350], "gas_pressure_Pa": 10, "log10_collisions_with_a_site_per_second": [4.3, 4.2, 4.2], "the_whole_molecule": {"vibrations": "estimated", "entropy_of_adsorption_J_per_mol_K_at_250_C_and_1_bar": -162, "desorption": {"log10_prefactor_per_second_at_250_C": 16.5, "arrhenius_activation_energy_eV_at_250_C": {"r²SCAN+rVV10": 0.95, "rev-vdW-DF2": 0.93, "optB88-vdW": 1.13}, "log10_rate_constant_per_second": {"r²SCAN+rVV10": [5.2, 7.4, 8.8], "rev-vdW-DF2": [5.4, 7.5, 8.9], "optB88-vdW": [3.0, 5.6, 7.3], "spread": [2.4, 1.9, 1.6]}}, "log10_share_of_sites_taken_if_it_did_not_react": {"r²SCAN+rVV10": [-1.0, -3.1, -4.6], "rev-vdW-DF2": [-1.1, -3.3, -4.8], "optB88-vdW": [0.0, -1.4, -3.1], "spread": [1.1, 1.9, 1.7]}}, "reactions": [{"equation": "CoCp₂ → C₁₀H₉Co* + H*, by C–H scission", "note": "By r²SCAN+rVV10 at 150 °C its H could return within a second, so its rate holds only if that H is carried off.", "vibrations": "estimated", "over_its_transition_state_from_the_bound_molecule": {"log10_prefactor_per_second_at_250_C": 10.7, "arrhenius_activation_energy_eV_at_250_C": {"r²SCAN+rVV10": 1.04, "rev-vdW-DF2": 1.12, "optB88-vdW": 1.18}, "log10_rate_constant_per_second": {"r²SCAN+rVV10": [-1.6, 0.8, 2.4], "rev-vdW-DF2": [-2.5, 0.0, 1.7], "optB88-vdW": [-3.3, -0.6, 1.2], "spread": [1.7, 1.4, 1.2]}}, "log10_reverse_rate_constant_per_second": {"r²SCAN+rVV10": [2.5, 4.5, 5.8], "rev-vdW-DF2": [3.3, 5.1, 6.4], "optB88-vdW": [3.1, 4.9, 6.2], "spread": [0.8, 0.6, 0.6]}, "log10_chance_that_a_colliding_molecule_reacts_before_it_leaves": {"r²SCAN+rVV10": [-6.8, -6.6, -6.4], "rev-vdW-DF2": [-7.9, -7.5, -7.2], "optB88-vdW": [-6.3, -6.2, -6.1], "spread": [1.6, 1.3, 1.1]}, "log10_rate_per_site_per_second_if_it_were_the_only_reaction": {"r²SCAN+rVV10": [-2.6, -2.4, -2.3], "rev-vdW-DF2": [-3.7, -3.3, -3.0], "optB88-vdW": [-3.4, -2.0, -1.9], "spread": [1.1, 1.3, 1.1]}}, {"equation": "CoCp₂ → Co(C₅H₅)* + C₅H₅*", "vibrations": "estimated", "over_its_transition_state_from_the_bound_molecule": {"log10_prefactor_per_second_at_250_C": 10.7, "log10_rate_constant_per_second": {"r²SCAN+rVV10": [-7.7, -4.2, -1.8], "rev-vdW-DF2": [-11.8, -7.5, -4.6], "optB88-vdW": [-11.1, -7.0, -4.1], "spread": [4.1, 3.3, 2.8]}}, "log10_rate_per_site_per_second_if_it_were_the_only_reaction": {"r²SCAN+rVV10": [-8.6, -7.3, -6.4], "rev-vdW-DF2": [-12.9, -10.8, -9.4], "optB88-vdW": [-11.2, -8.3, -7.4], "spread": [4.3, 3.5, 3.0]}}]}}, "run_times": ["annealing of the layer with the learned potential PET-MAD and D3(BJ), 2 runs (150 to 164 atoms): 570 to 746 s each on 16 vCPUs (AMD EPYC).", "search for the precursor's poses on the layer with the learned potential PET-MAD and D3(BJ), 2 runs (171 to 185 atoms): 1,223 to 1,559 s each on 16 vCPUs (AMD EPYC).", "search for the precursor's reaction in the layer with the learned potential PET-MAD and D3(BJ), 6 runs (171 to 185 atoms): 2,857 to 5,321 s each on 16 vCPUs (AMD EPYC, Intel Xeon).", "r²SCAN+rVV10 relaxation of a molecule in the DFT code, with the learned potential PET-MAD choosing the steps (21 atoms): 65 s on 16 vCPUs (AMD EPYC).", "r²SCAN+rVV10 single point of a molecule in the DFT code, with a search for lower electronic states (21 atoms): 63 s on 16 vCPUs (AMD EPYC).", "r²SCAN+rVV10 relaxation, with the learned potential PET-MAD choosing the steps, 13 runs (171 to 185 atoms): 601 to 2,844 s each on 32 vCPUs (AMD EPYC, Intel Xeon).", "anneals by molecular dynamics, and relaxations with a learned potential, and not DFT, 9 runs (171 to 185 atoms): 145 to 251 s each on one shared H100.", "r²SCAN+rVV10 single point, with a search for lower electronic states, 10 runs (171 to 185 atoms): 471 to 1,628 s each on 32 vCPUs (AMD EPYC, Intel Xeon).", "r²SCAN+rVV10 relaxation, with the learned potential PET-MAD choosing the steps, 5 runs (150 to 164 atoms): 105 to 690 s each on 16 vCPUs (AMD EPYC).", "r²SCAN+rVV10 single point, with a search for lower electronic states, 2 runs (150 to 164 atoms): 1,231 to 1,587 s each on 16 vCPUs (AMD EPYC).", "r²SCAN+rVV10 search for a saddle in the DFT code, with the learned potential PET-MAD choosing the steps, 7 runs (171 to 185 atoms): 919 to 16,211 s each on 32 vCPUs (AMD EPYC, Intel Xeon).", "rev-vdW-DF2 single point, with a search for lower electronic states, 3 runs (150 to 171 atoms): 577 to 1,086 s each on 16 vCPUs (AMD EPYC, Intel Xeon).", "optB88-vdW single point, with a search for lower electronic states, 3 runs (150 to 171 atoms): 563 to 1,518 s each on 16 vCPUs (AMD EPYC).", "rev-vdW-DF2 single point of a molecule in the DFT code, with a search for lower electronic states (21 atoms): 27 s on 16 vCPUs (AMD EPYC).", "optB88-vdW single point of a molecule in the DFT code, with a search for lower electronic states (21 atoms): 67 s on 16 vCPUs (Intel Xeon).", "rev-vdW-DF2 single point, with a search for lower electronic states, 9 runs (171 to 185 atoms): 290 to 722 s each on 32 vCPUs (AMD EPYC, Intel Xeon).", "optB88-vdW single point, with a search for lower electronic states, 9 runs (171 to 185 atoms): 357 to 992 s each on 32 vCPUs (AMD EPYC, Intel Xeon)."]}